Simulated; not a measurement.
{"reaction": "[La(H₂PO₄)(H₂O)₈]²⁺ + H₂PO₄⁻ ⇌ [La(H₂PO₄)₂(H₂O)₆]⁺ + 2 H₂O", "what": "Binding of H₂PO₄⁻, to give La(III) with 2 × phosphate, at a net charge of +1", "ligand": {"name": "phosphate", "as_a_neutral_molecule": "H₃PO₄", "SMILES_without_its_movable_protons,_and_with_its_donors_numbered": "[O-:1]P([O-:2])([O-:3])=[O:4]"}, "about": "An equilibrium in water at 25 °C and infinite dilution, of the sort that decides what wet etches, cleans and polishes dissolve and keep in solution. A complex here has one central atom, and is given in its lowest form found, with whatever number of bound waters that has. Ions and ligands are crossed to fill series, so many of these species would really precipitate, polymerise or react further, or form too slowly to be seen, and none of that is considered.", "series": ["Binding of H₂PO₄⁻, to give M(III) with 2 × phosphate, at a net charge of +1", "Binding of L, with a charge of −1, to give La(III) with 2 × L, at a net charge of +1", "Binding of H₂PO₄⁻, to give La(III) with n × phosphate, at a net charge of +3 − n"], "method": {"solvent": "There are two models of the water, both inside a continuum. The fuller one gives each solute 12 explicit outer waters, beyond any that are bound to its centre. The other has no outer waters. The continuum has no hydrogen bonds, and hydrates small or highly charged ions too weakly, so without outer waters a reaction that neutralises charge is often too favourable by many powers of ten.", "structures": "The learned potential OrbMol-v2, with a cheap continuum and corrections from DFT, searched the number of bound waters, the donors, the protons' places, the shape and the conformation. The lowest forms were then relaxed in B3LYP-D4 by PySCF, in C-PCM water with SMD's radii, with def2-SVP on H to F, def2-TZVP on heavier atoms (less the main groups' f functions), and diffuse functions on N, chalcogens and halogens. They were ranked by their free energy in ωB97M-V, the main method, less 8 kJ/mol for each bound water, which is our estimate of its gain from outer waters. The lowest was given outer waters, as were any close second and any likely form with one or two more bound waters, which may last only among outer ones. The lowest of those was then taken, by that method and the potential's vibrations, or by DFT's own where those were in doubt. It's used in every method. The model with no outer waters uses the form from which that cluster was begun, which needn't be its own lowest. Except under its clusters, a species is described below as it is with no outer waters.", "outer_waters": "The learned potential searched about 250 arrangements of the outer waters on that form, and B3LYP-D4 relaxed the whole of the likeliest cluster in which the solute keeps its protons and ligands. Its vibrations are from one-sided differences of DFT's forces, less the potential's estimate of their anharmonic error. A solute X has the chemical potential of X(H₂O)₁₂, less that of (H₂O)₁₂ at a twelfth of the liquid's concentration. One minimum so stands for the liquid's many arrangements. Bound waters may come off as it relaxes, which leaves more than 12 outer ones, and those further ones are subtracted at water's own chemical potential. The solute's conformation isn't searched again among the waters, so it may keep an inner hydrogen bond that they would really open. A free ligand, or an ion with only water's ligands, usually has the mean of two or three independent searches. Any CCSD(T) value with outer waters is ωB97M-V's, plus what CCSD(T) changes in the reaction without them, in which each proton is for this counted as H₃O⁺ less H₂O. There is none if a species has another form among the waters.", "free_energies": "All methods share the terms for nuclear motion: a rigid rotor with B3LYP-D4's unscaled harmonic vibrations, from differences of its forces, with Grimme's free-rotor entropy for modes under about 100 cm⁻¹. Small imaginary wavenumbers, which waters' nearly free turns often give, count as real. The terms include the spin's multiplicity and the symmetry number, which for a complex and its clusters is that of its donors on the nearest ideal polyhedron, halved if it's chiral and its ligand isn't. A linear complex has the whole molecule's, if that is larger. Other forms, conformers and orbital degeneracy aren't counted. Solutes are at 1 mol/L, and water is the pure liquid.", "stand_ins": "So it searched again, with a closed-shell element standing in for the centre, for the forms and outer waters of [La(H₂PO₄)(H₂O)₈]²⁺, and for the forms and outer waters of [La(H₂PO₄)₂(H₂O)₇]⁺. DFT relaxed both results with the real element, and the second was taken if it was clearly lower or a new form.", "energies": "Final energies are single points by PySCF, in the def2-TZVPD basis with density fitting, in SMD's continuum of water at 25 °C, with SMD18's radii for Br and I and at least 2 Å for each metal. Elements past Kr have def2's scalar-relativistic core potentials, and there is no other relativity, no spin–orbit coupling and no counterpoise correction. The second continuum is C-PCM, with 1.2 times the van der Waals radii (1.32 Å for H, and at least 2.4 Å for metals) and no surface tensions. The values in a vacuum are on the same structures. There most ions with two or more negative charges don't bind their last electrons, which only the basis holds in.", "water": "With outer waters, a water molecule's chemical potential is the step from (H₂O)₁₂ to (H₂O)₁₃, by the means of about 16 searches of each. Without them, it's that of one molecule in the continuum, at 55.34 mol/L.", "properties": "Charges, spins and Wiberg's bond orders are of ωB97M-V's orbitals in SMD, in intrinsic atomic orbitals that are built on the free atoms' Hartree–Fock orbitals. The frontier levels are that calculation's too, where the lowest empty one is often a diffuse state, and the dipole is about the centre of mass.", "tests": "Of 464 species that were searched again with twice the starts, 13 came out over 14 kJ/mol lower with outer waters, which is 2.5 powers of ten in a constant, and 13 as much higher. The largest fall was 25 kJ/mol. Of 925 searches of outer waters on ions that had several, 1 ended over 25 kJ/mol above their middle one, or the lower of two. Such a stray is left out, but wouldn't be noticed in a complex with a ligand, which nearly always has only one. In 189 reactions with no outer waters, ωB97M-V/def2-QZVPPD was 2.9 kJ/mol from the main method on average (4.2% of their free energies' mean size). In 189 reactions with no outer waters, ωB97M-V by Psi4 was 0.9 kJ/mol from the main method on average (1.3% of their free energies' mean size).", "runs": "The runs below include those on rival forms, whose warnings needn't apply to the forms that are used."}, "results": [{"model": "with 12 outer waters", "equation": "[La(H₂PO₄)(H₂O)₈]²⁺ + H₂PO₄⁻ ⇌ [La(H₂PO₄)₂(H₂O)₆]⁺ + 2 H₂O", "known_error": "Against 553 binding constants that were measured, or follow from measured constants, ωB97M-V's values with 12 outer waters were 2.5 powers of ten off on average (50% of their mean size), with a mean error of +1.8. The other methods' average misses were: PBE0-D3(BJ) 3.3, r²SCAN-D4 2.9, CCSD(T) 2.5 (on 131). Between like-charged cases that differ only in the ion or the ligand, the 2741 changes were off by 67% of their measured mean size, and 92% of the 1754 of a power of ten or more had the right sign. Within one oxidation state, the 2708 changes were off by 67% of their measured mean size, and 92% of the 1736 of a power of ten or more had the right sign. The check of ωB97M-V, whose marks were 2 powers of ten, 50% and 85%, was missed. For the 270 with a ligand that we class, like this one, as binding by one donor, the mean error was +0.3, with a standard deviation of 1.9. For the 137 with this case's charges, the mean error was +1.3, with a standard deviation of 2.0. For the 10 with this ion, the mean error was +0.7, with a standard deviation of 3.6. For the 30 with this ligand, the mean error was −0.5, with a standard deviation of 2.0.", "scatter": "Independent searches of one solute's outer waters scatter by about 6 kJ/mol, which here is a standard deviation of about 1.5 in the value.", "log₁₀ K of binding": {"ωB97M-V": 2.4, "PBE0-D3(BJ)": 4.9, "r²SCAN-D4": 2.2}, "agreement": "The 3 methods agree in sign, and span 2.7, or 112% of ωB97M-V's value. They share the structures and the model of the water, whose errors aren't in that spread."}, {"model": "with no outer waters", "equation": "[La(H₂PO₄)(H₂O)₈]²⁺ + H₂PO₄⁻ ⇌ [La(H₂PO₄)₂(H₂O)₇]⁺ + H₂O", "known_error": "Against 553 binding constants that were measured, or follow from measured constants, ωB97M-V's values with no outer waters were 9.3 powers of ten off on average (185% of their mean size), with a mean error of +9.3. The other methods' average misses were: PBE0-D3(BJ) 10.0, r²SCAN-D4 10.1, LC-ωPBE-D3(BJ) 10.4, CCSD(T) 9.1 (on 188). Between like-charged cases that differ only in the ion or the ligand, the 2741 changes were off by 121% of their measured mean size, and 93% of the 1754 of a power of ten or more had the right sign. Within one oxidation state, the 2708 changes were off by 120% of their measured mean size, and 93% of the 1736 of a power of ten or more had the right sign. The check of ωB97M-V, whose marks were 2 powers of ten, 50% and 85%, was missed. For the 270 with a ligand that we class, like this one, as binding by one donor, the mean error was +6.9, with a standard deviation of 5.1. For the 137 with this case's charges, the mean error was +7.7, with a standard deviation of 4.2. For the 10 with this ion, the mean error was +6.9, with a standard deviation of 5.5. For the 30 with this ligand, the mean error was +6.5, with a standard deviation of 3.8.", "log₁₀ K of binding": {"ωB97M-V": 5.5, "PBE0-D3(BJ)": 6.2, "r²SCAN-D4": 6.3, "LC-ωPBE-D3(BJ)": 5.7}, "agreement": "The 4 methods agree in sign, and span 0.8, or 15% of ωB97M-V's value. They share the structures and the model of the water, whose errors aren't in that spread.", "in_another_continuum": {"ωB97M-V in C-PCM": 9.5}}], "free_energy's_parts_kJ_per_mol": {"ωB97M-V energy in a vacuum": -806.3, "ωB97M-V SMD solvation": 736.5, "B3LYP-D4 nuclear motion, with spin and symmetry": 38.4, "total with no outer waters": -31.4, "ωB97M-V change to the model with outer waters": 17.4, "total with 12 outer waters": -13.9}, "species": [{"species": "[La(H₂PO₄)(H₂O)₈]²⁺", "spin": "singlet", "coordination_number": 9, "shape": "tricapped trigonal prismatic", "bonds_to_the_centre": [{"donor": "phosphoryl O of H₂PO₄", "B3LYP-D4_lengths_Å": [2.538], "ωB97M-V_bond_orders": [0.35]}, {"donor": "H₂O", "B3LYP-D4_lengths_Å": [2.654, 2.655, 2.664, 2.667, 2.668, 2.677, 2.691, 2.697], "ωB97M-V_bond_orders": [0.25, 0.25, 0.24, 0.24, 0.24, 0.24, 0.23, 0.23]}], "ωB97M-V_charges_e": {"La": 1.7, "H₂PO₄": -0.66, "H₂O, on average": 0.12}, "the_ligands'_movable_protons_are_on": {"phosphoryl O": 2}, "most_positive_proton": {"on": "O", "ωB97M-V_charge_e": 0.437, "B3LYP-D4_bond_length_Å": 0.973}, "ωB97M-V_levels_eV": {"highest filled": -10.841, "lowest empty": 0.267}, "ωB97M-V_dipole_D": 16.84, "ωB97M-V_SMD_solvation_energy_kJ_per_mol": -964.6, "B3LYP-D4_zero_point_energy_kJ_per_mol": 601.6, "symmetry_number": 1, "searched": {"relaxations by the learned potential": 1320, "constitutions ranked by DFT": 154, "forms that DFT began to relax": 24}, "other_forms": [{"form": "[La(H₂PO₄)(H₂O)₇]²⁺", "spin": "singlet", "shape": "square antiprismatic", "donors": {"phosphoryl O of H₂PO₄": 1, "H₂O": 7}, "the_ligands'_movable_protons_are_on": {"phosphoryl O": 2}, "free_energy_above_it_with_no_outer_waters_kJ_per_mol": {"ωB97M-V": -1.2, "PBE0-D3(BJ)": -5.3, "r²SCAN-D4": 1.4, "LC-ωPBE-D3(BJ)": -6.6}}, {"form": "[La(H₂PO₄)(H₂O)₈]²⁺", "spin": "singlet", "shape": "tricapped trigonal prismatic", "donors": {"phosphoryl OH of H₂PO₄": 1, "H₂O": 8}, "the_ligands'_movable_protons_are_on": {"phosphoryl O, bound to the centre": 1, "phosphoryl O": 1}, "free_energy_above_it_with_no_outer_waters_kJ_per_mol": {"ωB97M-V": 15.1, "PBE0-D3(BJ)": 13.0, "r²SCAN-D4": 13.4, "LC-ωPBE-D3(BJ)": 14.0}}], "forms_compared_with_outer_waters": {"about": "Each is from its own search, and as DFT left it. Their free energies are by ωB97M-V and the learned potential's vibrations, and are unsure by about 10 kJ/mol. ", "forms": [{"form": "[La(H₂PO₄)(H₂O)₈]²⁺", "spin": "singlet", "shape": "capped square antiprismatic", "donors": {"phosphoryl O of H₂PO₄": 1, "H₂O": 8}, "the_ligands'_movable_protons_are_on": {"phosphoryl O": 2}, "free_energy_kJ_per_mol": 0}, {"form": "[La(H₂PO₄)(H₂O)₇]²⁺", "spin": "singlet", "shape": "dodecahedral", "donors": {"phosphoryl O of H₂PO₄": 1, "H₂O": 7}, "the_ligands'_movable_protons_are_on": {"phosphoryl O": 2}, "free_energy_kJ_per_mol": 6}]}, "its_clusters_with_outer_waters": [{"hydrogen_bonds_given_to_the_outer_waters": 11, "hydrogen_bonds_taken_from_them": 6, "ωB97M-V_charge_on_them_e": 0.46, "B3LYP-D4_bonds_to_the_centre_Å": {"phosphoryl O of H₂PO₄": [2.541], "H₂O": [2.601, 2.632, 2.643, 2.66, 2.674, 2.716, 2.744, 2.781]}, "ωB97M-V_chemical_potential_less_that_with_no_outer_waters_kJ_per_mol": -22.0}]}, {"species": "H₂PO₄⁻", "spin": "singlet", "the_ligands'_movable_protons_are_on": {"phosphoryl O": 2}, "most_positive_proton": {"on": "O", "ωB97M-V_charge_e": 0.425, "B3LYP-D4_bond_length_Å": 0.972}, "ωB97M-V_most_negative_donor's_charge_e": -1.15, "ωB97M-V_levels_eV": {"highest filled": -10.237, "lowest empty": 0.925}, "ωB97M-V_dipole_D": 7.3, "ωB97M-V_SMD_solvation_energy_kJ_per_mol": -314.3, "B3LYP-D4_zero_point_energy_kJ_per_mol": 95.9, "symmetry_number": 1, "searched": {"relaxations by the learned potential": 176, "constitutions ranked by DFT": 1, "forms that DFT began to relax": 2}, "its_clusters_with_outer_waters": [{"hydrogen_bonds_given_to_the_outer_waters": 2, "hydrogen_bonds_taken_from_them": 7, "ωB97M-V_charge_on_them_e": -0.21, "ωB97M-V_chemical_potential_less_that_with_no_outer_waters_kJ_per_mol": -25.5}, {"hydrogen_bonds_given_to_the_outer_waters": 2, "hydrogen_bonds_taken_from_them": 8, "ωB97M-V_charge_on_them_e": -0.24, "ωB97M-V_chemical_potential_less_that_with_no_outer_waters_kJ_per_mol": -30.9}, {"hydrogen_bonds_given_to_the_outer_waters": 2, "hydrogen_bonds_taken_from_them": 6, "ωB97M-V_charge_on_them_e": -0.21, "ωB97M-V_chemical_potential_less_that_with_no_outer_waters_kJ_per_mol": -27.9}]}, {"species": "[La(H₂PO₄)₂(H₂O)₇]⁺", "spin": "singlet", "coordination_number": 9, "shape": "tricapped trigonal prismatic", "bonds_to_the_centre": [{"donor": "phosphoryl O of H₂PO₄", "B3LYP-D4_lengths_Å": [2.541, 2.567], "ωB97M-V_bond_orders": [0.34, 0.32]}, {"donor": "H₂O", "B3LYP-D4_lengths_Å": [2.652, 2.655, 2.667, 2.668, 2.69, 2.697, 2.748], "ωB97M-V_bond_orders": [0.25, 0.25, 0.24, 0.24, 0.23, 0.23, 0.19]}], "ωB97M-V_charges_e": {"La": 1.66, "H₂PO₄, on average": -0.69, "H₂O, on average": 0.1}, "the_ligands'_movable_protons_are_on": {"phosphoryl O": 4}, "most_positive_proton": {"on": "O", "ωB97M-V_charge_e": 0.44, "B3LYP-D4_bond_length_Å": 0.973}, "ωB97M-V_levels_eV": {"highest filled": -10.508, "lowest empty": 0.336}, "ωB97M-V_dipole_D": 24.85, "ωB97M-V_SMD_solvation_energy_kJ_per_mol": -511.7, "B3LYP-D4_zero_point_energy_kJ_per_mol": 646.3, "symmetry_number": 1, "searched": {"relaxations by the learned potential": 616, "constitutions ranked by DFT": 64, "forms that DFT began to relax": 18}, "other_forms": [{"form": "[La(H₂PO₄)₂(H₂O)₆]⁺", "spin": "singlet", "shape": "square antiprismatic", "donors": {"phosphoryl O of H₂PO₄": 2, "H₂O": 6}, "the_ligands'_movable_protons_are_on": {"phosphoryl O": 4}, "free_energy_above_it_with_no_outer_waters_kJ_per_mol": {"ωB97M-V": -6.3, "PBE0-D3(BJ)": -11.0, "r²SCAN-D4": -4.6, "LC-ωPBE-D3(BJ)": -13.9}}, {"form": "[La(H₂PO₄)₂(H₂O)₅]⁺", "spin": "singlet", "shape": "dodecahedral", "donors": {"phosphoryl O of H₂PO₄": 3, "H₂O": 5}, "the_ligands'_movable_protons_are_on": {"phosphoryl O": 4}, "free_energy_above_it_with_no_outer_waters_kJ_per_mol": {"ωB97M-V": -7.0, "PBE0-D3(BJ)": -9.8, "r²SCAN-D4": -2.4, "LC-ωPBE-D3(BJ)": -16.0}}], "B3LYP-D4_harmonic_wavenumbers_cm⁻¹": "26 42 46 53 57 62 72 82 83 90 93 96 108 112 122 126 130 131 133 139 145 157 158 167 174 188 195 198 210 225 231 232 239 250 261 271 286 295 304 316 336 340 351 365 374 375 383 394 402 404 419 438 464 484 487 493 504 515 544 545 582 642 736 801 804 812 858 863 902 992 994 1018 1069 1088 1142 1204 1239 1556 1569 1569 1573 1582 1598 1616 2873 3444 3478 3663 3665 3717 3748 3750 3751 3753 3760 3762 3813 3817 3818 3831 3837 3841", "B3LYP-D4_atoms_Å": "La 0.000 0.000 0.000; O 3.267 -0.268 -2.086; P 2.735 -1.664 -1.895; O 1.318 -1.726 -1.369; O 2.845 -2.380 -3.324; O 3.687 -2.551 -0.992; O 0.881 -1.650 1.721; P 2.222 -1.889 2.344; O 3.285 -2.592 1.563; O 2.080 -2.705 3.714; O 2.720 -0.412 2.785; O -2.087 0.027 -1.661; O 0.839 1.128 -2.301; O 0.399 1.297 2.323; O 2.443 1.012 0.239; O -2.202 -0.098 1.475; O -0.868 2.516 -0.181; O -1.150 -2.453 -0.463; H 2.534 -3.301 -3.336; H 3.491 -2.533 0.004; H 1.379 -2.380 4.306; H 3.582 -0.385 3.236; H -1.913 0.428 -2.527; H -2.296 -0.903 -1.848; H 0.938 2.090 -2.233; H 1.755 0.774 -2.388; H 1.177 0.865 2.723; H -0.320 1.168 2.960; H 2.945 0.627 -0.516; H 2.849 0.660 1.050; H -2.122 -0.606 2.299; H -2.976 -0.472 1.024; H -1.227 2.880 0.643; H -1.558 2.670 -0.846; H -1.235 -2.988 0.341; H -0.331 -2.766 -0.892", "forms_compared_with_outer_waters": {"about": "Each is from its own search, and as DFT left it. Their free energies are by ωB97M-V and the learned potential's vibrations, and are unsure by about 10 kJ/mol. ", "forms": [{"form": "[La(H₂PO₄)₂(H₂O)₆]⁺", "spin": "singlet", "shape": "square antiprismatic", "donors": {"phosphoryl O of H₂PO₄": 2, "H₂O": 6}, "the_ligands'_movable_protons_are_on": {"phosphoryl O": 4}, "free_energy_kJ_per_mol": 0}, {"form": "[La(H₂PO₄)₂(H₂O)₆]⁺", "spin": "singlet", "shape": "capped square antiprismatic", "donors": {"phosphoryl O of H₂PO₄": 3, "H₂O": 6}, "the_ligands'_movable_protons_are_on": {"phosphoryl O": 4}, "free_energy_kJ_per_mol": 34}]}, "its_clusters_with_outer_waters": [{"its_form_in_this_cluster": {"form": "[La(H₂PO₄)₂(H₂O)₆]⁺", "spin": "singlet", "shape": "square antiprismatic", "donors": {"phosphoryl O of H₂PO₄": 2, "H₂O": 6}, "the_ligands'_movable_protons_are_on": {"phosphoryl O": 4}}, "hydrogen_bonds_given_to_the_outer_waters": 11, "hydrogen_bonds_taken_from_them": 8, "ωB97M-V_charge_on_them_e": 0.36, "B3LYP-D4_bonds_to_the_centre_Å": {"phosphoryl O of H₂PO₄": [2.486, 2.51], "H₂O": [2.623, 2.652, 2.652, 2.667, 2.682, 2.701]}, "ωB97M-V_chemical_potential_less_that_with_no_outer_waters_kJ_per_mol": -41.8}], "the_first_cluster's_B3LYP-D4_atoms_Å": "La 0.000 0.000 0.000; O 3.146 -0.099 -2.522; P 2.315 -1.352 -2.647; O 0.995 -1.297 -1.904; O 2.061 -1.631 -4.185; O 3.130 -2.640 -2.198; O 1.239 -1.909 1.001; P 2.648 -2.343 1.331; O 3.303 -3.281 0.350; O 2.637 -3.049 2.753; O 3.524 -1.027 1.490; O -2.067 -0.707 -1.556; O 0.315 1.686 -2.087; O 0.660 0.593 2.499; O 2.475 0.950 -0.085; O -1.907 -0.964 1.521; O -1.673 2.027 0.454; O -0.890 -3.202 -2.066; H 1.446 -2.414 -4.346; H 3.182 -2.836 -1.210; H 1.962 -2.624 3.364; H 4.512 -1.105 1.223; H -1.931 -0.283 -2.443; H -1.919 -1.667 -1.709; H 0.179 2.615 -1.773; H 1.226 1.635 -2.418; H 0.650 -0.196 3.083; H 0.009 1.229 2.877; H 2.798 0.689 -0.984; H 2.942 0.346 0.536; H -1.776 -1.794 2.040; H -2.769 -1.052 1.088; H -2.574 1.771 0.135; H -1.384 2.821 -0.048; H -0.801 -3.702 -1.224; H -0.156 -2.539 -2.007; O -0.321 -4.139 0.525; H 0.200 -3.307 0.627; H 0.381 -4.823 0.414; O -1.331 -3.255 2.894; H -1.014 -3.793 2.126; H -2.009 -3.782 3.344; O 1.774 3.414 0.955; H 1.359 3.171 1.797; H 2.085 2.557 0.578; O 5.760 -0.347 -1.855; H 6.169 0.513 -2.033; H 4.808 -0.242 -2.115; O -0.203 3.991 -0.792; H -0.258 4.914 -1.080; H 0.539 3.932 -0.133; O 1.959 -5.685 0.143; H 2.507 -4.863 0.179; H 2.044 -6.004 -0.768; O -1.312 2.388 3.146; H -1.033 3.299 3.324; H -1.539 2.368 2.185; O -1.438 0.575 -3.862; H -2.087 1.213 -4.195; H -0.791 1.106 -3.338; O -3.984 0.839 -0.356; H -3.442 0.178 -0.850; H -4.572 1.235 -1.016; O 0.398 -3.671 -4.490; H -0.105 -3.689 -3.641; H 0.871 -4.516 -4.524; O 0.684 -1.811 4.054; H -0.089 -2.351 3.755; H 0.642 -1.791 5.022; O 5.959 -1.148 0.710; H 5.924 -0.819 -0.231; H 6.526 -0.521 1.184"}], "run_times": ["a search by a learned potential (OrbMol-v2, with a cheap continuum), with single points by B3LYP-D4 in C-PCM water in PySCF (35 atoms): 1,042 s on 16 vCPUs (AMD EPYC).", "relaxation of the likeliest forms by B3LYP-D4 in C-PCM water, in PySCF, 5 runs (32 to 39 atoms): 533 to 3,603 s each on 16 vCPUs (AMD EPYC, Intel Xeon).", "a search by a learned potential (OrbMol-v2, with a cheap continuum), with single points and forces by B3LYP-D4 in C-PCM water in PySCF, 3 runs (32 to 39 atoms): 818 to 1,740 s each on 16 vCPUs (AMD EPYC, Intel Xeon).", "relaxation of the likeliest forms by B3LYP-D4 in C-PCM water, in PySCF, 3 runs (23 to 26 atoms): 165 to 606 s each on 8 vCPUs (AMD EPYC, Intel Xeon).", "a search by a learned potential (OrbMol-v2, with a cheap continuum and a closed-shell stand-in for the centre), with single points by B3LYP-D4 in C-PCM water in PySCF (32 atoms): 760 s on 16 vCPUs (AMD EPYC).", "a search by a learned potential (OrbMol-v2, with a cheap continuum and a closed-shell stand-in for the centre), with single points and forces by B3LYP-D4 in C-PCM water in PySCF, 3 runs (32 to 36 atoms): 1,076 to 2,675 s each on 16 vCPUs (AMD EPYC).", "a search by a learned potential (OrbMol-v2, with a cheap continuum), with single points by B3LYP-D4 in C-PCM water in PySCF, 2 runs (3 to 7 atoms): 18 to 44 s each on 8 vCPUs (AMD EPYC).", "relaxation of the likeliest forms by B3LYP-D4 in C-PCM water, in PySCF, 2 runs (3 to 7 atoms): 17 to 50 s each on 4 vCPUs (AMD EPYC).", "vibrations by B3LYP-D4 in C-PCM water, in PySCF, 2 runs (3 to 7 atoms): 5 to 67 s each on 4 vCPUs (AMD EPYC).", "def2-TZVPD single points in PySCF, in four functionals in SMD water, and in ωB97M-V also in C-PCM and a vacuum, 5 runs (3 to 26 atoms): 11 to 1,209 s each on 4 vCPUs (AMD EPYC).", "def2-TZVPD single points in PySCF, in four functionals in SMD water, and in ωB97M-V also in C-PCM and a vacuum, 11 runs (29 to 33 atoms): 796 to 1,644 s each on 8 vCPUs (AMD EPYC, Intel Xeon).", "vibrations by B3LYP-D4 in C-PCM water, in PySCF, 6 runs (30 to 36 atoms): 933 to 1,443 s each on 32 vCPUs (AMD EPYC, Intel Xeon).", "vibrations by B3LYP-D4 in C-PCM water, in PySCF (29 atoms): 1,864 s on 16 vCPUs (Intel Xeon).", "a search of outer waters by a learned potential (OrbMol-v2, with a cheap continuum), 7 runs (43 to 72 atoms): 651 to 2,296 s each on 32 vCPUs (AMD EPYC, Intel Xeon).", "relaxation with outer waters by B3LYP-D4 in C-PCM water, in PySCF, 8 runs (65 to 72 atoms): 822 to 2,683 s each on 32 vCPUs (AMD EPYC, Intel Xeon).", "a search of outer waters by a learned potential (OrbMol-v2, with a cheap continuum), with a closed-shell stand-in for the centre, 4 runs (65 to 72 atoms): 1,917 to 2,585 s each on 32 vCPUs (AMD EPYC, Intel Xeon).", "def2-TZVPD single points in PySCF, in three functionals in SMD water, 2 runs (65 to 68 atoms): 1,062 to 1,517 s each on 32 vCPUs (AMD EPYC).", "vibrations with outer waters by B3LYP-D4 in C-PCM water, in PySCF, 14 runs (43 to 72 atoms): 1,238 to 4,814 s each on 32 vCPUs (AMD EPYC, Intel Xeon).", "relaxation with outer waters by B3LYP-D4 in C-PCM water, in PySCF, 3 runs (43 atoms): 320 to 361 s each on 16 vCPUs (AMD EPYC, Intel Xeon).", "def2-TZVPD single points in PySCF, in three functionals in SMD water, 3 runs (43 atoms): 411 to 801 s each on 16 vCPUs (AMD EPYC).", "def2-TZVPD single points in PySCF, in four functionals in SMD water, and in ωB97M-V also in C-PCM and a vacuum, 2 runs (36 atoms): 861 to 1,031 s each on 16 vCPUs (AMD EPYC).", "def2-TZVPD single points in PySCF, in three functionals in SMD water, 2 runs (69 to 72 atoms): 1,340 to 1,649 s each on 60 vCPUs (Intel Xeon)."]}